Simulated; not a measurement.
{"step": "SiH2Cl2* → SiHCl2* + H*", "face": "tetragonal WSi₂(112)", "about": "Part of a network of reactions for the thermal atomic layer deposition of WSi2 on itself. The slab was cut from the crystal at rev-vdW-DF2's lattice (a = 3.226, c = 7.858 Å), and is 8.4 Å thick, with its lowest 57% of atoms held and Si outermost. In rev-vdW-DF2 it had the lowest surface energy of 19 endings of 9 low-index faces that aren't polar, each in its smallest cell, at chemical potentials midway between those of the film's equilibria with its two neighbouring solids. In rev-vdW-DF2's tests of this slab with Cl, CO and an adatom, a finer k-mesh than the energies' moved an energy of adsorption by up to 0.005 eV (0.3%), a wider cell (where the site was the same) by 0.04 eV (2.4%), and more held layers by 0.09 eV (5.5%), where the percentages are of those energies' mean size. Its outer atoms shift off their symmetric places, in patterns that lie within 0.02 eV a cell of one another. The film is taken to be this form of the crystal, though it may grow in another, or be amorphous.", "method": "Plane-wave PAW DFT in our DFT code. rev-vdW-DF2 made the structures and vibrations, from starts that learned potentials proposed, and r²SCAN+rVV10, optB88-vdW and RPBE are single points on those structures. optB88-vdW is close kin to rev-vdW-DF2, so their agreement shows little, and RPBE has no dispersion, so it binds large fragments too weakly. A star marks what is adsorbed. Each fragment is alone in its cell on a clean face, where a film that grows is crowded and rough. Energies are electronic, with no zero-point energy unless they say so. The slab is W24Si60, with its lowest 48 atoms held, in a cell of 1.24 nm² by 27.5 Å, with a dipole correction. Its k-mesh is 2×2 shifted for structures and 3×3 for energies, which are extrapolated from a Gaussian smearing of 0.2 eV. Each energy had a search for lower electronic states. rev-vdW-DF2's also tested for a magnet, and the other methods have spin only where it found one. Wavenumbers are with the slab held still, so by the reduced mass the stretch of a bond to one of its atoms is too low, by up to about half where that atom is much the lighter. Reactants and products are each at their lowest found, and apart, from runs that aren't among those timed here. For a metal complex that any cycle doses, a whole silane, H2, O2, O3 and N2O, that is only among the forms in which it lands from the gas. Free molecules and solids were relaxed in rev-vdW-DF2 too, in cells and meshes of their own, and each method has one cutoff for them and the slab. Atoms count as bonded within 1.22 times the sum of their covalent radii plus 0.1 Å, and hollows of different stacking aren't told apart.", "search": "The learned potential PET-MAD began 18 scans and 40 guesses with the bonds half made, and refined the lowest, which it also tried at 24 other places. Another learned potential climbed from 32 copies of the lowest tops. DFT tried 3 of the lowest paths, and a lower one may exist. Moves between sites and conformers are taken to be faster than the step. One calculator jumped between all these structures, which is the likely cause of any warning on its trajectory's energy.", "known_errors": ["Against 15 barriers of small molecules on Ru, Rh, Ir and NiAl, derived from measurements (three are those of functionals that match molecular beams, one of them RPBE), the mean absolute error was 0.41 eV (46% of the mean size) in rev-vdW-DF2, 0.50 (55%) in r²SCAN+rVV10, 0.35 (39%) in optB88-vdW and 0.16 (18%) in RPBE. On average rev-vdW-DF2 put the 7 from the gas 0.56 eV (77%) too low, the 5 splittings on the surface 0.29 eV (31%) too low and the 3 recombinations 0.28 eV (22%) too high. In rev-vdW-DF2, 29 differences between them of over 0.2 eV (0.87 on average) were 58% off, and 86% had the right sign. So rev-vdW-DF2 missed our pass mark (0.2 eV and 25%, with differences under 50% off and 85% right in sign). RPBE met it. Trends between faces are barely tested. No measured case had a halogen, a precursor or a large ligand, or was on Mo or a silicide.", "A random 162 steps were searched again on PET-MAD alone, about three times as hard and from another seed. In rev-vdW-DF2 its top was over 0.1 eV lower (about 14% of a typical barrier) in 24, and that much higher in 11. Only 10 of the lower ones were converged saddles that lead to the products, and those were at most 0.5 eV lower.", "As a test of the program alone, VASP made r²SCAN+rVV10 single points on the same structures for 1099 steps of smaller fragments without spin. Its barriers differed from our DFT code's by a mean 0.004 eV (0.6% of their mean size), and by at most 0.03."], "outcome": "The top is a saddle that was converged on DFT's forces, with a negative curvature along its mode. DFT relaxations from its two sides gave the structures before and after it. Those could stop at 0.05 eV/Å, so either may be a shelf and no true minimum.", "top_above_the_reactants_eV": {"rev-vdW-DF2": 0.25, "r²SCAN+rVV10": 0.3, "optB88-vdW": 0.33, "RPBE": 0.31, "range": "0.08 eV, 27% of their mean size (0.08 eV without RPBE)"}, "top_above_the_free_molecule_eV": {"rev-vdW-DF2": -0.13, "r²SCAN+rVV10": -0.09, "optB88-vdW": -0.13, "RPBE": 0.49, "range": "0.62 eV, 295% of their mean size (0.04 eV without RPBE)", "signs": "differ, but only by RPBE's"}, "reaction_energy_eV": {"rev-vdW-DF2": -1.25, "r²SCAN+rVV10": -1.42, "optB88-vdW": -1.23, "RPBE": -1.22, "range": "0.20 eV, 16% of their mean size (0.19 eV without RPBE)", "signs": "agree"}, "rates": {"about": "By transition-state theory, at kT/h over the highest in free energy of the top and the two sides, with no tunnelling, diffusion or count of equivalent paths. Where two fragments meet, a constant is per site, and is to be multiplied by both coverages. The adsorbate's atoms vibrate harmonically on a rigid slab, with imaginary modes and those under 50 cm⁻¹ raised to that, which understates the entropy of what is loosely bound.", "°C": [200, 300, 400], "forward": {"rev-vdW-DF2_zero_point_change_to_the_top_eV": -0.09, "rev-vdW-DF2_prefactor_over_the_top_at_300_°C_per_s": "4.9e+11", "log10_rate_constant_per_s": {"rev-vdW-DF2": [10.0, 10.3, 10.5], "r²SCAN+rVV10": [9.5, 9.9, 10.1], "optB88-vdW": [9.2, 9.6, 9.9], "RPBE": [9.3, 9.7, 10.0], "range": [0.8, 0.7, 0.6], "range_without_RPBE": [0.8, 0.7, 0.6]}}, "backward": {"rev-vdW-DF2_zero_point_change_to_the_top_eV": -0.07, "rev-vdW-DF2_prefactor_over_the_top_at_300_°C_per_s": "4.1e+12", "log10_rate_constant_per_s": {"rev-vdW-DF2": [-2.6, 0.0, 1.9], "r²SCAN+rVV10": [-5.0, -1.9, 0.3], "optB88-vdW": [-3.3, -0.5, 1.5], "RPBE": [-3.0, -0.2, 1.7], "range": [2.4, 1.9, 1.6], "range_without_RPBE": [2.4, 1.9, 1.6]}}, "from_the_gas": {"about": "Of an ideal gas that is trapped at every collision, and then either leaves or takes this step, on 15 sites a nm².", "collisions_per_site_and_s_at_10_Pa": [8000.0, 7300.0, 6700.0], "log10_chance_per_collision": {"rev-vdW-DF2": [-2.2, -2.4, -2.5], "r²SCAN+rVV10": [-2.6, -2.7, -2.8], "optB88-vdW": [-2.2, -2.4, -2.5], "RPBE": [-8.8, -7.8, -7.1], "range": [6.6, 5.4, 4.6], "range_without_RPBE": [0.4, 0.3, 0.3]}}}, "in_rev-vdW-DF2": {"apart": {"SiH2Cl2*": "no bond to the slab", "SiHCl2*": "Si to 1 Si", "H*": "H to 1 Si"}, "along_the_path": {"before": {"eV_against_the_top_on_the_structures_mesh": -0.23, "parting_Si2–H3_Å": 1.49, "bonded": "no bond to the slab"}, "top": {"eV_against_the_top_on_the_structures_mesh": 0.0, "parting_Si2–H3_Å": 1.57, "bonded": "Si to 1 Si"}, "after": {"eV_against_the_top_on_the_structures_mesh": -0.57, "parting_Si2–H3_Å": 2.94, "bonded": "Si to 1 Si; H to 1 Si"}}, "at_the_top": {"bonds_to_the_slab_Å": {"Si2–Si(s)": [2.93]}, "own_bonds_Å": {"Cl1–Si2": 2.08, "Si2–H3": 1.57, "Si2–H4": 1.56, "Si2–Cl5": 2.07}, "bader_charge_e": -0.22, "bader_charges_e": {"Cl1": -0.73, "Si2": 2.4, "H3": -0.57, "H4": -0.57, "Cl5": -0.74}, "work_function_eV": {"clean": 4.63, "with_it": 4.94}, "largest_move_of_a_slab_atom_Å": 0.36, "wavenumbers_cm-1": "99i 22 28 53 77 154 201 437 526 647 727 815 842 1299 1535", "structure_Å": "Cl1 0.00 0.00 3.95; Si2 -0.89 -0.89 2.29; H3 -1.66 0.33 1.69; H4 0.33 -1.66 1.68; Cl5 -2.27 -2.29 2.94; Si(s) -1.52 -1.52 -0.49"}}, "notes": ["SiH2Cl2* is taken as it lands from the gas, with no full bond from its Si to the slab. A form with one may be much lower, and may be the one in which it lands on another face.", "In RPBE the reactant lies above the free molecule at this structure, so that method's rates here mean little."], "run_times": ["a search for a fragment's poses with the learned potential PET-MAD (89 atoms): 483 s on 16 vCPUs (AMD EPYC).", "a search for a step's saddles with the learned potential PET-MAD (89 atoms): 597 s on 16 vCPUs (AMD EPYC).", "rev-vdW-DF2 search for a saddle and its ends in our DFT code, with the learned potential PET-MAD choosing the steps (89 atoms): 893 s on 16 vCPUs (AMD EPYC).", "rev-vdW-DF2 relaxation of a slab in our DFT code (84 atoms): 26 s on 16 vCPUs (AMD EPYC).", "rev-vdW-DF2 single point on a slab in our DFT code, with a search for lower electronic states, 3 runs (84 to 89 atoms): 15 to 301 s each on 16 vCPUs (AMD EPYC).", "r²SCAN+rVV10 single point on a slab in our DFT code, with a search for lower electronic states, 2 runs (84 to 89 atoms): 90 to 151 s each on 16 vCPUs (AMD EPYC).", "optB88-vdW single point on a slab in our DFT code, with a search for lower electronic states, 2 runs (84 to 89 atoms): 30 to 67 s each on 16 vCPUs (AMD EPYC).", "RPBE single point on a slab in our DFT code, with a search for lower electronic states, 2 runs (84 to 89 atoms): 39 to 53 s each on 16 vCPUs (AMD EPYC, Intel Xeon).", "searches for saddles and their ends with a learned potential, and not DFT (89 atoms): 18 s on one shared H100.", "rev-vdW-DF2 force constants of an adsorbate by finite differences in our DFT code (89 atoms): 570 s on 16 vCPUs (AMD EPYC)."]}